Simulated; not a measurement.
{"formula": "MnS", "space_group": "P6_3mc", "property": "surface energy and band edges", "of": {"face": "(1 0 -1 1)", "terminations": ["half a plane of S, with half a plane of Mn at 1.38 Å and Mn at 1.87 Å beneath it as cut", "half a plane of Mn, with half a plane of S at 1.38 Å and S at 1.89 Å beneath it as cut"]}, "method": {"name": "r²SCAN on a slab", "program": "dft"}, "notes": ["The cut isn't flat, but goes round some atoms.", "The cut breaks 10.6 Mn–S (2.41 Å) bonds per nm², for the two new faces together.", "The slab's two sides differ, so its energy and stress are their means, and any pair of numbers is in the order of the terminations.", "The slab is bare and stoichiometric. A learned potential (PET-OMat) chose its cut.", "The remaining notes are on the crystal's structure and ground state.", "r²SCAN can choose the wrong magnetic order, or give one to a crystal that really has none."], "caution": "Some of these results are doubtful; see the notes after them.", "structure": {"cell": {"a": 3.92, "c": 6.426}, "sites": [["Mn", "2b", "1/3", "2/3", 0], ["S", "2b", "1/3", "2/3", 0.3744]], "relaxed_in": "r²SCAN", "starting_structure": "a calculated one from the Materials Project", "slab": {"atoms": 96, "thickness_A": 18.0, "surface_cell": {"a": 7.82, "b": 14.54, "gamma": 90.0}}}, "values": {"mean_surface_energy_J_per_m2": null, "ionisation_energy_eV": null, "electron_affinity_eV": null}, "ground_state": {"method": "r²SCAN", "program": "dft", "energy_above_hull_meV_per_atom": 0, "magnetic_order": "antiferromagnetic"}, "notes_on_the_results": {"notes": ["As cut, the slab has an electric field inside, from a polar cut or from charge that passes between its sides, and it wasn't relaxed. Another termination of this face needn't have one. Such a field tilts a slab's levels, and makes its energy depend on its thickness. So its figures are unreliable, and none is given as a value.", "The remaining notes are on the crystal's structure and ground state.", "In its magnetic order, a distortion strains the crystal by up to 0.3%, which is averaged out in the structure that is given.", "Without a U, the gap in r²SCAN of a compound with moments on an open d shell can be several times too narrow."], "on_the_method": {"known_error": "None applies, since it gives no value."}}, "run_times": {"this_property": ["The learned potential PET-OMat, first guess at the structure, which DFT may not use (16 atoms): 10 s on 4 vCPUs (AMD EPYC).", "The learned potential PET-OMat, screening and relaxations of candidate slabs, 6 runs: from 39 s (at most 96 atoms, 1 face) to 2.8 min (at most 96 atoms, 9 faces) on 16 vCPUs, summing to 8.6 min.", "r²SCAN single point, 15 runs (spin-polarised): from 12 s (32 atoms, 4 k-points, cell with vacuum) to 9.0 min (96 atoms, 28 k-points, cell with vacuum) on 16 vCPUs (AMD EPYC), summing to 25 min.", "r²SCAN single point, 7 runs (spin-polarised): from 18 s (16 atoms, 36 k-points) to 33 s (32 atoms, 4 k-points, cell with vacuum) on 4 vCPUs (AMD EPYC), summing to 2.8 min.", "r²SCAN relaxation in a fixed cell, 6 runs (spin-polarised, cell with vacuum): from 26 s (32 atoms, 9 k-points, 4 steps) to 44 s (48 atoms, 6 k-points, 4 steps) on 16 vCPUs (AMD EPYC), summing to 3.4 min.", "r²SCAN single point with band energies, 3 runs (48 atoms, spin-polarised, cell with vacuum): from 83 s (12 k-points, bands at 20 k-points) to 2.0 min (8 k-points, bands at 17 k-points) on 16 vCPUs (AMD EPYC), summing to 5.0 min.", "r²SCAN single point with band energies (16 atoms, 24 k-points, bands at 1 k-point, spin-polarised): 15 s on 4 vCPUs (AMD EPYC).", "HSE06 single point with band energies (16 atoms, 24 k-points, bands at 4 k-points, spin-polarised): 42 s on 16 vCPUs (AMD EPYC).", "HSE06 single point, 3 runs (32 atoms, 4 k-points, spin-polarised, cell with vacuum): 49 to 60 s each on 16 vCPUs (AMD EPYC), summing to 2.7 min.", "Together these used 12 vCPU-hours.", "These runs were for 6 cuts of its faces together."]}}